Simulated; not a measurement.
{"material": "amorphous SiO₂/largely crystalline HfO₂ with an oxide layer of Mo, at 3.6×10¹⁴ cations/cm²", "family": "thinner and thicker dipole layers between amorphous silica and largely crystalline hafnia", "design": {"dopant": "Mo", "codopant": null, "share": 50, "cations": 4}, "added_cations_1e14_per_cm2": {"Mo": 3.63}, "method": "Learned potentials made this structure. NEP89 quenched the two films, and PET-MAD relaxed them, and then, with every mass set to 25 u, melted the middle of the stack at 5000 K, held it at 3200 K for 4.5 ps, cooled it to 1400 K in 9 ps and then to 100 K, and relaxed it. r²SCAN at 500 eV (PAW, Γ point, dipole correction) then relaxed it for up to 12 steps, towards 0.12 eV/Å. Atoms tagged 0 stayed where the potentials put them, and those tagged 2 moved as one body. The undoped stacks' and crystalline oxides' values were calculated beforehand in the DFT code, with the same PAW files. A threshold shift is the vacuum step of a blank, which is the same stack with a layer of HfO₂, less this stack's. The blank's layer has as many cations as this one. What HSE06 adds to the blank is taken from a blank with eight. No cell was tested for whether bonds still join the silica to the hafnia.", "check_against_measurements": "At this dose the method failed its check. With La, Al and Y, mean shifts from the blank were 0.165 V off, where predicting no shift gives 0.166, though the three came out in the measured order. From the stack with no layer, which wasn't the check's zero, they were 0.05 V off. The measured values were interpolated or scaled from other doses, and the other elements and quantities are unchecked at this one. No measured shift was compared for Mo.", "limits": "There is no silicon channel, gate metal or fixed charge, and the layer was put at the interface by hand. The potentials have no explicit long-range electrostatics. PET-MAD's energies favour large dipoles more than r²SCAN's do, so it probably exaggerates differences between layers. The slab's free faces can set its gap. The melt's height is fixed by an assumed volume for each oxide, which the added thickness mostly repeats.", "note": "This is one small glass. Its step scatters from glass to glass by 0.6 to 1.2 V, depending on the layer, so only the mean of many is a prediction. A state's shares are as the DFT code divides it among the atoms, and another division would give other shares.", "zero_of_the_shifts": "The blank only adds HfO₂ to HfO₂, which should shift nothing, yet its vacuum step lies 0.21 ± 0.05 V from that of the stack with no layer, for an unknown cause. So the zero of these shifts is unsure by about that much, and those from the blank were mostly more negative than the measured ones. This layer's mean shift is negative from the blank and positive from the stack with no layer, so the calculation doesn't show which way it moves a threshold.", "r2SCAN": {"vacuum_step_hafnia_less_silica_eV": -1.929, "slab_gap_eV": 2.524, "highest_filled_state_shares": {"Si": 0.0, "O": 0.95, "Hf": 0.05, "Mo": 0.0}, "lowest_empty_state_shares": {"Si": 0.01, "O": 0.38, "Hf": 0.04, "Mo": 0.58}, "threshold_shift_V": -0.478, "largest_force_left_eV_per_angstrom": 0.106, "dopants": {"Mo": {"effective_coordination_number": 4.35, "oxygen_bond_angstrom": 1.806, "share_of_its_oxygens_on_Si": 0.26, "share_of_its_oxygens_on_Hf": 0.58}}, "Si_O_Si_bridges": 42, "oxygens_on_one_Si": 12, "O_O_bonds": 0}, "structure_from_the_learned_potentials": {"cell_angstrom": [10.5, 10.5, 29.0], "elements": "Si O O O O O Si O O O O O Si Si O Si O O O Si O O O Si O Si Si Si O O Si Si O Si Si Si O O O Si Si O Si O O Si O O O O O Si O Si O O O O Si O Si O Si O O O O O O O O O O O O O O O Hf Hf O O O O O Hf Hf Hf Hf O O O O O O O Hf O Hf Hf O Hf O Hf Hf O O O O O Hf O O O O O O Hf O O O Hf O O Hf Hf O Hf O O Hf O Hf Hf O Hf O O O O O O Hf Hf O O O O O O Mo O O O Mo Mo O O Mo O", "tags": "1101111100111111100001001000011101100010000010000010101010100010111001111112221212212121112122112122222122211121121221121211111222122122111222111111111111111111", "positions_angstrom": [[7.615, 3.523, 13.051], [0.757, 5.542, 13.102], [5.498, 1.942, 7.967], [5.427, 8.734, 12.161], [3.931, 3.002, 15.202], [3.707, 7.419, 10.379], [2.484, 6.601, 9.685], [1.432, 1.838, 15.541], [8.62, 5.064, 6.868], [3.021, 6.167, 8.174], [1.996, 0.806, 11.622], [7.323, 4.32, 11.648], [4.752, 8.626, 10.663], [3.172, 4.457, 14.885], [2.986, 4.515, 13.271], [6.596, 7.345, 15.578], [6.823, 6.888, 11.4], [2.45, 4.68, 5.965], [6.457, 4.384, 8.197], [3.416, 8.642, 6.429], [3.221, 0.674, 7.607], [8.207, 5.76, 9.467], [1.993, 8.897, 7.225], [6.089, 3.212, 7.145], [3.737, 10.388, 17.862], [8.752, 9.887, 7.49], [2.376, 6.126, 6.659], [6.188, 8.374, 7.98], [5.011, 3.895, 6.142], [3.808, 1.93, 10.079], [1.77, 4.671, 12.202], [3.57, 0.894, 11.299], [9.232, 0.253, 6.19], [7.876, 5.728, 11.044], [9.683, 5.683, 13.36], [0.744, 7.982, 7.751], [3.233, 3.182, 7.96], [9.786, 8.64, 7.662], [1.156, 7.507, 9.294], [7.53, 5.58, 7.984], [8.826, 3.444, 6.769], [0.48, 1.343, 7.808], [0.002, 1.269, 6.248], [3.533, 9.895, 5.398], [2.118, 5.404, 10.772], [3.462, 3.5, 6.361], [7.404, 2.807, 6.298], [4.726, 8.61, 7.362], [8.807, 0.345, 8.809], [3.287, 2.171, 5.454], [6.844, 7.315, 13.987], [3.953, 1.818, 8.509], [9.14, 10.491, 14.871], [2.821, 0.724, 6.001], [1.085, 3.212, 12.048], [9.991, 2.781, 5.841], [4.435, 1.414, 12.537], [9.069, 2.975, 8.311], [6.841, 8.038, 12.534], [6.768, 6.92, 7.562], [9.789, 1.638, 8.868], [0.836, 6.633, 6.821], [0.655, 1.685, 11.701], [7.237, 9.408, 7.316], [3.932, 9.994, 10.588], [10.375, 1.866, 10.308], [9.632, 6.562, 14.725], [3.229, 7.18, 5.748], [1.272, 0.677, 5.487], [9.15, 6.205, 11.932], [8.877, 4.312, 13.747], [5.965, 8.609, 9.564], [9.521, 4.676, 17.562], [8.928, 5.403, 19.934], [6.94, 3.761, 17.836], [10.07, 5.367, 23.552], [2.013, 5.373, 23.592], [7.581, 3.625, 21.784], [4.788, 0.31, 19.433], [0.865, 0.118, 23.172], [2.223, 8.597, 16.078], [10.108, 3.617, 21.595], [2.014, 8.867, 23.592], [7.538, 8.451, 16.31], [4.815, 5.379, 23.533], [2.462, 8.908, 18.145], [3.446, 8.872, 22.057], [7.665, 5.637, 18.295], [0.012, 5.864, 16.335], [3.973, 8.854, 19.891], [4.816, 1.878, 23.535], [3.681, 5.276, 19.93], [10.107, 7.119, 21.596], [4.856, 7.124, 21.575], [3.125, 7.991, 13.543], [5.092, 7.97, 15.783], [8.698, 5.375, 22.08], [8.867, 10.337, 17.637], [8.698, 1.875, 22.079], [0.866, 7.12, 23.174], [7.583, 7.127, 21.784], [6.106, 0.127, 23.167], [4.815, 8.876, 23.531], [4.925, 6.985, 19.528], [0.867, 3.619, 23.174], [2.327, 0.119, 21.774], [4.855, 3.622, 21.579], [6.368, 3.432, 14.121], [1.187, 8.598, 19.605], [1.134, 6.797, 17.636], [6.108, 3.626, 23.167], [9.463, 2.103, 16.849], [4.371, 5.41, 15.372], [7.255, 5.377, 23.596], [3.75, 1.974, 19.941], [2.33, 3.622, 21.777], [10.07, 8.875, 23.551], [10.456, 7.129, 19.488], [1.056, 5.334, 19.638], [2.017, 1.868, 23.591], [8.774, 8.601, 19.78], [6.108, 7.127, 23.164], [4.246, 4.056, 17.74], [8.885, 2.237, 19.536], [5.668, 3.998, 16.125], [5.175, 1.52, 14.357], [8.031, 2.026, 12.665], [3.447, 1.872, 22.06], [7.258, 1.878, 23.602], [7.579, 0.128, 21.785], [5.162, 3.563, 19.489], [7.255, 8.878, 23.597], [3.446, 5.374, 22.059], [7.602, 1.66, 17.874], [2.327, 7.122, 21.772], [8.697, 8.878, 22.078], [1.255, 3.121, 18.22], [6.589, 7.458, 18.532], [6.205, 1.847, 19.367], [4.854, 0.125, 21.578], [10.075, 1.869, 23.548], [10.106, 0.115, 21.593], [10.152, 3.765, 19.43], [2.541, 5.236, 18.195], [1.846, 4.847, 15.898], [3.959, 10.44, 14.787], [8.095, 9.108, 12.49], [6.216, 1.9, 16.309], [6.205, 5.323, 19.71], [10.177, 0.791, 12.632], [7.991, 8.919, 18.113], [1.067, 0.114, 17.718], [9.142, 7.188, 17.792], [3.557, 7.024, 18.057], [3.608, 8.712, 14.984], [8.473, 0.259, 13.361], [6.61, 10.096, 18.516], [6.827, 5.867, 16.278], [0.704, 1.707, 17.053], [6.734, 0.325, 13.962]]}, "structure_after_r2SCAN": {"cell_angstrom": [10.5, 10.5, 29.0], "elements": "Si O O O O O Si O O O O O Si Si O Si O O O Si O O O Si O Si Si Si O O Si Si O Si Si Si O O O Si Si O Si O O Si O O O O O Si O Si O O O O Si O Si O Si O O O O O O O O O O O O O O O Hf Hf O O O O O Hf Hf Hf Hf O O O O O O O Hf O Hf Hf O Hf O Hf Hf O O O O O Hf O O O O O O Hf O O O Hf O O Hf Hf O Hf O O Hf O Hf Hf O Hf O O O O O O Hf Hf O O O O O O Mo O O O Mo Mo O O Mo O", "tags": "1101111100111111100001001000011101100010000010000010101010100010111001111112221212212121112122112122222122211121121221121211111222122122111222111111111111111111", "positions_angstrom": [[7.769, 3.528, 13.009], [0.825, 5.622, 13.128], [5.498, 1.942, 7.967], [5.471, 8.688, 12.135], [4.04, 2.988, 15.084], [3.708, 7.434, 10.359], [2.48, 6.621, 9.669], [1.437, 1.974, 15.257], [8.62, 5.064, 6.868], [3.021, 6.167, 8.174], [2.126, 0.999, 11.766], [7.472, 4.307, 11.598], [4.739, 8.642, 10.655], [3.278, 4.422, 14.745], [3.006, 4.447, 13.15], [6.712, 7.375, 15.379], [6.887, 6.868, 11.27], [2.45, 4.68, 5.965], [6.457, 4.384, 8.197], [3.416, 8.642, 6.429], [3.221, 0.674, 7.607], [8.297, 5.739, 9.41], [1.993, 8.897, 7.225], [6.089, 3.212, 7.145], [3.85, 10.442, 17.634], [8.752, 9.887, 7.49], [2.376, 6.126, 6.659], [6.188, 8.374, 7.98], [5.011, 3.895, 6.142], [3.837, 1.954, 10.07], [1.748, 4.699, 12.162], [3.669, 0.96, 11.321], [9.232, 0.253, 6.19], [7.97, 5.72, 10.977], [9.732, 5.789, 13.3], [0.744, 7.982, 7.751], [3.233, 3.182, 7.96], [9.786, 8.64, 7.662], [1.153, 7.522, 9.293], [7.53, 5.58, 7.984], [8.826, 3.444, 6.769], [0.48, 1.343, 7.808], [0.002, 1.269, 6.248], [3.533, 9.895, 5.398], [2.095, 5.421, 10.739], [3.462, 3.5, 6.361], [7.404, 2.807, 6.298], [4.726, 8.61, 7.362], [8.807, 0.345, 8.809], [3.287, 2.171, 5.454], [7.046, 7.285, 13.812], [3.953, 1.818, 8.509], [9.291, 10.282, 14.748], [2.821, 0.724, 6.001], [0.93, 3.308, 12.032], [9.991, 2.781, 5.841], [4.672, 1.473, 12.448], [9.069, 2.975, 8.311], [6.932, 8.036, 12.38], [6.768, 6.92, 7.562], [9.789, 1.638, 8.868], [0.836, 6.633, 6.821], [0.698, 1.733, 11.702], [7.237, 9.408, 7.316], [3.91, 10.008, 10.66], [10.448, 1.807, 10.287], [9.665, 6.714, 14.631], [3.229, 7.18, 5.748], [1.272, 0.677, 5.487], [9.242, 6.25, 11.842], [8.956, 4.415, 13.733], [5.951, 8.653, 9.558], [9.647, 4.715, 17.354], [9.053, 5.448, 19.721], [7.055, 3.807, 17.664], [10.196, 5.418, 23.331], [2.139, 5.424, 23.37], [7.707, 3.676, 21.562], [4.91, 0.356, 19.212], [0.991, 0.168, 22.951], [2.351, 8.548, 15.834], [10.234, 3.668, 21.374], [2.14, 8.917, 23.37], [7.606, 8.507, 16.13], [4.941, 5.43, 23.312], [2.571, 8.971, 17.886], [3.572, 8.923, 21.836], [7.777, 5.686, 18.111], [0.138, 5.888, 16.125], [4.077, 8.907, 19.669], [4.942, 1.929, 23.314], [3.799, 5.343, 19.718], [10.233, 7.17, 21.374], [4.982, 7.175, 21.354], [3.1, 7.975, 13.268], [5.191, 7.974, 15.471], [8.824, 5.426, 21.858], [8.973, 10.389, 17.484], [8.824, 1.926, 21.858], [0.992, 7.17, 22.953], [7.709, 7.178, 21.563], [6.232, 0.178, 22.946], [4.941, 8.927, 23.31], [5.03, 7.051, 19.315], [0.993, 3.669, 22.953], [2.453, 0.17, 21.552], [4.981, 3.673, 21.357], [6.495, 3.43, 14.036], [1.315, 8.654, 19.363], [1.227, 6.846, 17.422], [6.234, 3.677, 22.945], [9.503, 2.129, 16.604], [4.482, 5.403, 15.16], [7.381, 5.428, 23.375], [3.868, 2.028, 19.717], [2.456, 3.673, 21.555], [10.196, 8.926, 23.33], [10.58, 7.186, 19.272], [1.181, 5.363, 19.399], [2.143, 1.919, 23.37], [8.913, 8.642, 19.582], [6.234, 7.177, 22.942], [4.354, 4.104, 17.55], [9.003, 2.285, 19.355], [5.787, 4.034, 15.961], [5.293, 1.484, 14.31], [8.25, 2.046, 12.672], [3.573, 1.922, 21.838], [7.384, 1.929, 23.38], [7.705, 0.179, 21.564], [5.284, 3.61, 19.284], [7.381, 8.929, 23.376], [3.572, 5.425, 21.838], [7.705, 1.666, 17.727], [2.453, 7.173, 21.551], [8.823, 8.928, 21.856], [1.317, 3.058, 17.992], [6.717, 7.543, 18.381], [6.327, 1.902, 19.223], [4.98, 0.176, 21.357], [10.201, 1.92, 23.326], [10.232, 0.166, 21.371], [10.283, 3.797, 19.205], [2.677, 5.31, 17.971], [1.992, 4.855, 15.782], [4.005, 10.418, 14.53], [8.14, 9.143, 12.288], [6.282, 1.912, 16.215], [6.31, 5.391, 19.5], [10.298, 0.732, 12.604], [8.117, 8.941, 17.909], [1.174, 0.106, 17.35], [9.244, 7.232, 17.59], [3.68, 7.075, 17.822], [3.679, 8.678, 14.683], [8.603, 0.202, 13.283], [6.722, 10.169, 18.315], [6.913, 5.922, 16.122], [0.746, 1.726, 16.775], [6.888, 0.344, 13.93]]}, "run_times": ["melt and quench of 2 cells with the learned potential PET-MAD, 64 runs (160 atoms): 2,015 to 5,347 s each on 4 vCPUs (AMD EPYC, Intel Xeon).", "r²SCAN relaxation, 128 runs (160 atoms): 120 to 696 s each on 16 vCPUs (AMD EPYC, Intel Xeon).", "HSE06 single point, 4 runs (160 atoms): 704 to 788 s each on 16 vCPUs (AMD EPYC, Intel Xeon)."]}